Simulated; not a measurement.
{"material": "amorphous Fe₅₉Zr₁₇Si₁₅Ta₉", "nominal_atomic_percent": {"Fe": 59.0, "Si": 15.0, "Ta": 9.0, "Zr": 17.0}, "how_its_cells_were_made": "The learned potential PET-OMat-S 1.0 cooled 4 melts of about 100 atoms (starting temperature 2000 to 2300 K) at 22 to 26 K/ps, with its pressure corrected to DFT's, to 45% of their starting temperature, and then to 300 K in a few ps. VASP, in r²SCAN at one k-point, with collinear spin from a ferromagnetic start, then relaxed each glass's atoms and volume at 0 K. So fast a quench leaves more disorder than a real glass has, and the composition may really crystallise or unmix.", "cell": "Number 3 of 4. One cell's values scatter about the glass's.", "atoms_in_the_cell": {"Fe": 58, "Si": 15, "Ta": 8, "Zr": 17}, "structure": {"method": "A learned potential's quench, relaxed in r²SCAN by VASP.", "cubic_cell_side_angstrom": 11.185, "positions_angstrom": {"Fe": [[0.1, 3.25, 1.57], [4.31, 3.51, 1.51], [6.55, 9.35, 7.9], [8.89, 9.09, 7.71], [7.66, 10.42, 3.26], [9.47, 4.25, 3.51], [8.08, 0.13, 7.22], [5.4, 0.1, 6.77], [9.23, 2.0, 6.01], [9.26, 7.34, 0.3], [0.13, 5.83, 3.73], [7.6, 8.9, 1.1], [0.2, 8.69, 3.88], [4.56, 4.11, 3.94], [7.01, 3.42, 4.9], [2.38, 7.4, 0.96], [2.0, 7.36, 3.21], [0.43, 10.94, 10.17], [1.09, 6.06, 7.72], [8.14, 0.33, 1.15], [4.18, 3.49, 9.83], [0.28, 2.91, 7.38], [5.87, 5.92, 5.24], [2.21, 8.1, 9.89], [0.13, 7.36, 1.74], [8.87, 2.94, 1.17], [7.18, 0.93, 5.0], [7.54, 7.69, 6.11], [9.74, 7.16, 9.06], [8.75, 1.41, 10.22], [6.75, 0.87, 9.0], [5.98, 4.41, 0.17], [4.55, 1.65, 8.31], [4.82, 2.1, 5.38], [6.7, 10.53, 10.73], [5.98, 10.62, 1.75], [10.07, 4.26, 5.94], [6.55, 3.19, 9.23], [2.28, 10.1, 4.01], [0.07, 8.99, 8.39], [6.72, 6.66, 0.74], [2.14, 8.09, 7.53], [3.61, 6.4, 6.47], [4.31, 8.2, 8.78], [4.6, 6.12, 2.05], [1.0, 9.7, 6.08], [5.09, 10.92, 4.2], [3.31, 6.0, 8.66], [8.99, 2.72, 8.25], [6.7, 2.14, 0.37], [9.95, 9.73, 1.78], [10.47, 0.77, 0.92], [5.8, 5.62, 9.42], [0.24, 3.25, 4.12], [2.64, 2.18, 7.03], [1.93, 1.75, 9.32], [2.22, 3.49, 0.12], [3.87, 8.63, 2.86]], "Si": [[10.31, 4.85, 8.36], [1.56, 7.34, 5.44], [8.21, 5.66, 4.93], [6.84, 9.82, 5.51], [4.96, 10.48, 9.15], [1.47, 1.37, 0.49], [3.82, 10.89, 2.27], [6.83, 2.25, 7.0], [11.17, 8.48, 10.77], [2.1, 4.0, 8.65], [0.24, 11.13, 3.21], [3.21, 0.31, 5.66], [3.84, 6.44, 4.19], [5.73, 6.93, 7.45], [9.99, 5.32, 1.54]], "Ta": [[9.09, 9.95, 10.14], [0.69, 1.13, 5.5], [10.52, 0.42, 7.95], [3.72, 5.72, 11.05], [2.14, 4.9, 2.32], [10.95, 2.77, 10.14], [5.92, 1.8, 2.85], [7.28, 7.67, 9.64]], "Zr": [[9.58, 10.2, 5.2], [7.75, 5.11, 7.48], [0.61, 5.75, 10.58], [6.18, 8.06, 3.37], [4.7, 8.67, 0.28], [9.24, 1.61, 3.34], [2.58, 1.9, 3.19], [10.2, 7.09, 6.31], [7.05, 4.75, 2.56], [9.04, 7.49, 3.1], [1.99, 4.46, 5.52], [1.61, 9.88, 1.29], [4.22, 8.83, 5.8], [2.45, 10.62, 8.21], [8.5, 4.75, 10.47], [4.18, 1.06, 11.15], [4.79, 4.14, 7.11]]}}, "density": {"method": "The volume that VASP's r²SCAN gave after the learned potential's quench.", "known_error": "Against 31 measured amorphous metals it was 3% high on average, and its root-mean-square error in a change was 9%.", "g_per_cm3": 7.9}}